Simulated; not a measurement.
{"formula": "Li4CuAt5", "space_group": "R3m", "property": "refractive index and optical absorption", "method": {"name": "r²SCAN with spin–orbit coupling, by independent particles, with the shift that would give HSE06's gap without the coupling, and without excitons, local fields or phonons", "program": "dft", "known_error": "In our tests it missed 15 measured gaps of compounds of Tl, Pb or Bi by 0.4 eV on average, mostly too low, and eight refractive indices were 4% too high."}, "notes": ["Each transition is smeared by 0.1 eV, which limits how well an onset is placed.", "The remaining notes are on the crystal's structure and ground state.", "Nearly all the compounds of At from which the hull is built are copies of like elements' compounds, so a missing competing phase is likelier than usual.", "Spin–orbit coupling, left out unless a result names it, is strong in At. In our r²SCAN tests it raised four astatides' formation energies by 0.2 eV per At atom, lowered KAtF₄'s by as much, and narrowed the astatides' gaps by up to 0.9 eV.", "The gap in r²SCAN+rVV10 is typically 20 to 30% too narrow, by our tests.", "With spin–orbit coupling a gap in r²SCAN+rVV10 is usually too narrow, so it needn't be nearer the real one than the gap without."], "values": {"refractive_index_at_long_wavelengths": 2.03, "electronic_permittivity": 4.12, "refractive_index_at_589_nm": 2.24, "refractive_index_at_589_nm_by_polarisation": {"across c": 2.31, "along c": 2.09}, "birefringence_at_long_wavelengths": 0.045, "birefringence_at_589_nm": 0.213, "abbe_number": null, "onset_of_direct_absorption_at_1_per_μm_eV": 2.08, "onset_above_band_gap_eV": 0.02, "onset_of_direct_absorption_at_10_per_μm_eV": 4.2, "direct_absorption_at_589_nm_per_μm": 1.3, "efficiency_of_an_ideal_solar_cell_0.5_μm_thick_by_direct_absorption_percent": 20.1}, "structure": {"cell": {"a": 4.553, "c": 56.582}, "sites": [["Li", "3a", 0, 0, 0], ["Li", "3a", 0, 0, 0.1974], ["Li", "3a", 0, 0, 0.4015], ["Li", "3a", 0, 0, 0.5985], ["Cu", "3a", 0, 0, 0.8003], ["At", "3a", 0, 0, 0.1472], ["At", "3a", 0, 0, 0.3514], ["At", "3a", 0, 0, 0.5484], ["At", "3a", 0, 0, 0.7523], ["At", "3a", 0, 0, 0.9499]], "relaxed_in": "r²SCAN+rVV10", "starting_structure": "a guess, made by putting other elements into another crystal's structure, with its cell estimated from like compounds, by learned potentials and a fit to DFT's volumes"}, "ground_state": {"method": "r²SCAN+rVV10", "program": "dft", "energy_above_hull_meV_per_atom": 31, "magnetic_order": "none"}, "notes_on_the_results": {"notes": ["Every transition is moved up by 0.94 eV, which without the coupling would make the least direct gap 2.47 eV, as in HSE06. The coupling narrows r²SCAN's least direct gap by 0.41 eV, to 1.13 eV, which the shift makes 2.07 eV. It narrows r²SCAN's band gap by 0.41 eV, and the same change turns the 2.47 eV in HSE06 into 2.07 eV.", "Some polarisation reaches 1 per μm at 2.07 eV, and at 2.51 eV all of them do, a spread of 0.44 eV. By axis, it is first reached at 2.07 eV across c and 2.51 eV along c.", "Up to 9 eV, the mean ε₂, smoothed by 0.1 eV, has peaks of 0.68 at 2.5 eV and 6.7 at 7.0 eV.", "Light of 589 nm lies above the direct gap, so the index there is the real part of a complex one, which we haven't tested and which can change fast with the wavelength. The mean index doesn't rise from 656 nm to 486, where it is 2.15 and 2.12, so it has no Abbe number.", "Sunlight (AM1.5G) offers 13.1 mA/cm² above the band gap of 2.07 eV, of which a film 500 nm thick on a mirror, with no reflection at its front, absorbs 12.4. With only the radiative loss of a perfect absorber with that gap, a film's efficiency would be 20.1%.", "Without the coupling, by the same functional and shift, absorption would reach 1 per μm at 2.47 eV, which is at its band gap of 2.47 eV; the spread between polarisations would be 0.62 eV; the index at 589 nm would be 2.08; a film's efficiency would be 12.5%.", "HSE06's own gap with the coupling is 1.80 eV, where this spectrum takes 2.07."]}, "run_times": {"this_property": ["r²SCAN single point, 2 runs (10 atoms): 19 s (25 k-points) and 36 s (128 k-points) on 4 vCPUs (Intel Xeon).", "r²SCAN single point with band energies, 2 runs (10 atoms, 25 k-points): 27 s (bands at 8 k-points) and 54 s (bands at 35 k-points) on 4 vCPUs (Intel Xeon).", "HSE06 single point with band energies (10 atoms, 49 k-points, bands at 1 k-point): 43 s on 16 vCPUs (Intel Xeon).", "r²SCAN+SOC single point with band energies (10 atoms, 25 k-points, with a search for the band edges over many further k-points): 2.5 min on 16 vCPUs (Intel Xeon).", "r²SCAN+SOC single point with independent-particle optics (10 atoms, 49 k-points, 3,136-point k-mesh for the optics, 118 empty bands): 41 min on 32 vCPUs (Intel Xeon).", "r²SCAN single point with independent-particle optics (10 atoms, 49 k-points, 3,136-point k-mesh for the optics, 59 empty bands): 9.3 min on 16 vCPUs (Intel Xeon).", "r²SCAN single point with independent-particle optics (10 atoms, 64 k-points, 59 empty bands, k·p interpolation between the k-points): 6.7 min on 4 vCPUs (Intel Xeon).", "Together these used 26 vCPU-hours."]}}